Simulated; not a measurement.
{"formula": "LaMn2GeP", "space_group": "I4mm", "property": "magnetic ground state among collinear orders", "method": {"name": "r²SCAN", "program": "dft", "known_error": "On metals of V to Ni other than oxides and halides in our tests, it told rightly whether a magnet has a net moment or is an antiferromagnet in 82 of 96, made strong magnets' net moments 14% too large on average, and gave moments to 13 of 22 that have no magnetic order. Its competing phases and elements may have used any of our builds. Put on one zero, their energies agreed within 0.13 meV per atom in nine of ten, but about one magnetic run in fifty ended in another state."}, "notes": ["The moments are spins alone, and a site's is that within a sphere whose radius is about 0.4 of its atom's shortest bond.", "Plain r²SCAN's moments in the antiferromagnetic metals that we tested were about right where the measured ones are large, but 1 to 2 μB too high where those are about 2 μB or less. Plain r²SCAN also gives moments, small or large, to many metals that have no magnetic order.", "r²SCAN's large moments on Mn made several metals' volumes over 5% too large in our tests."], "caution": "Some of these results are doubtful; see the notes after them.", "values": {"magnetic_order": "antiferromagnetic", "kind_of_order_is_decided_in_this_method": true, "net_moment_μB_per_formula_unit": 0.0, "site_moments_μB": {"Mn": [3.55, -3.55]}, "list_of_orders": [{"order": "the ground state's order (spins opposed in all of the Mn–Mn pairs at 2.89 Å and none at 5.60 Å)", "energy_meV_per_magnetic_atom": -190}, {"order": "spins opposed in all of the Mn–Mn pairs at 2.89 Å and all at 5.60 Å", "energy_meV_per_magnetic_atom": -161}, {"order": "spins opposed in half of the Mn–Mn pairs at 2.89 Å and none at 5.60 Å", "energy_meV_per_magnetic_atom": -51}, {"order": "spins opposed in half of the Mn–Mn pairs at 2.89 Å and all at 5.60 Å", "energy_meV_per_magnetic_atom": -28}, {"order": "parallel spins", "energy_meV_per_magnetic_atom": 0}]}, "structure": {"cell": {"a": 4.088, "c": 11.198}, "sites": [["La", "2a", 0, 0, 0], ["Mn", "4b", 0, 0.5, 0.2453], ["Ge", "2a", 0, 0, 0.3758], ["P", "2a", 0, 0, 0.6254]], "relaxed_in": "r²SCAN", "starting_structure": "a calculated one from the Open Quantum Materials Database"}, "ground_state": {"method": "r²SCAN", "program": "dft", "energy_above_hull_meV_per_atom": 36}, "notes_on_the_results": {"notes": ["By their coarse meshes of k-points, the list's energies can be several meV off.", "Spins are opposed in all of the Mn–Mn pairs at 2.89 Å and in none at 4.09 Å. The spins form alternating (100) layers, 2.0 Å apart.", "This is the lowest state found from 21 collinear starts. The list's distances and energies, per Mn, are from rougher runs with fewer k-points, on one structure close to the final one. With the two compared states relaxed and with the full k-points, this state lies 182 meV per Mn below parallel spins. The list leaves out further states, from +12.1 up."]}}